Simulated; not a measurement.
{"formula": "MgMoO4", "space_group": "C2/m", "property": "spin–orbit splittings at the band edges", "method": {"name": "r²SCAN with spin–orbit coupling", "program": "dft", "known_error": "In our tests on 11 semiconductors with no atom heavier than tellurium, r²SCAN's split-off energies were typically 5% under the measured ones (in Carrier and Wei, arXiv:cond-mat/0403409), while its gaps are usually too narrow, and its spin splittings have had only one test against measurement (Sakano et al., arXiv:1205.3005)."}, "notes": ["The bands, and so the gap, were made self-consistent with spin–orbit coupling, with no atom moved.", "The crystal has an inversion, which with time reversal keeps every level twofold, so no band's spins are split.", "Coordinates of k are in the reciprocal axes of the conventional cell.", "The remaining notes are on the crystal's structure and ground state.", "In a wide-gap oxide of Ti, V, Nb, Ta, Mo or W, the gap in r²SCAN is typically 0 to 15% below the measured edge of absorption, by our tests."], "values": {"r²SCAN_gap_without_the_coupling_eV": 4.11, "r²SCAN_gap_with_the_coupling_eV": 4.11, "valence_top_at": "zone-boundary point k = (1, 0, 0)", "conduction_bottom_at": "Γ", "valence_spin_splitting_meV": 0, "valence_spin_splitting_coefficient_α_eV_Å": 0, "conduction_spin_splitting_meV": 0, "conduction_spin_splitting_coefficient_α_eV_Å": 0}, "measured": ["Measured: band gap 4.97 eV (single crystal, optical absorption edge).", "Measured: optical gap 4.97 eV (the energy at which the edge's Urbach tails converge, from 100 to 500 K, by optical absorption, on a single crystal)."], "structure": {"cell": {"a": 10.289, "b": 9.277, "c": 7.041, "beta": 107.12}, "sites": [["Mg", "4g", 0, 0.1792, 0], ["Mg", "4i", 0.2009, 0, 0.3578], ["Mo", "4h", 0, 0.2497, 0.5], ["Mo", "4i", 0.2698, 0, 0.905], ["O", "4i", 0.1407, 0, 0.0392], ["O", "4i", 0.1996, 0, 0.6453], ["O", "8j", 0.0417, 0.1527, 0.3037], ["O", "8j", 0.1343, 0.3441, 0.0282], ["O", "8j", 0.1419, 0.3555, 0.6084]], "relaxed_in": "r²SCAN", "starting_structure": "a measured one from the Crystallography Open Database"}, "ground_state": {"method": "r²SCAN", "program": "dft", "energy_above_hull_meV_per_atom": 0, "magnetic_order": "none"}, "notes_on_the_results": {"notes": ["Without the coupling, neither edge is a threefold level that lies clear of the other bands, so no split-off energy is given."]}, "run_times": {"this_property": ["r²SCAN+SOC single point with band energies (24 atoms, 36 k-points, with a search for the band edges): 4.6 min on 16 vCPUs (AMD EPYC)."]}}